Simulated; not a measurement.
{"formula": "Mg2Rh5B2Sb", "space_group": "P4/mbm", "property": "electric field gradients and quadrupole couplings", "method": {"name": "r²SCAN", "program": "dft", "known_error": "In our tests on 74 crystals, 83 quadrupole couplings of various elements lay typically 10% from the measured ones, and within 25% four times in five, though small ones can be far off."}, "notes": ["The gradients are for atoms at rest. Vzz is the tensor's principal value of largest size. A coupling is the size of eQVzz/h, for the isotope's tabulated quadrupole moment Q (Stone, IAEA, INDC(NDS)-0833, 2021). A site's number counts its element's sites in the structure's order.", "Spin–orbit coupling is left out, which can move the gradients at and beside Sb. In our tests it moved some heavy elements' by next to nothing, and Bi's in Bi₂Se₃ by over half."], "caution": "Some of these results are doubtful; see the notes after them.", "structure": {"cell": {"a": 9.494, "c": 2.995}, "sites": [["Mg", "4g", 0.1743, 0.6743, 0], ["Rh", "2c", 0, 0.5, 0.5], ["Rh", "8j", 0.0734, 0.2211, 0.5], ["B", "4g", 0.3779, 0.8779, 0], ["Sb", "2a", 0, 0, 0]], "relaxed_in": "r²SCAN", "starting_structure": "a calculated one from the Alexandria database"}, "values": {"sites": {"Mg": {"Vzz_1e21_V_per_m2": 0.69, "asymmetry": 0.03, "isotope": "25Mg", "quadrupole_coupling_size_MHz": 3.34, "highest_NQR_line_MHz": 1.0}, "Rh1": {"Vzz_1e21_V_per_m2": 5.15, "asymmetry": 0.98}, "Rh2": {"Vzz_1e21_V_per_m2": -1.44, "asymmetry": 0.52}, "B": {"Vzz_1e21_V_per_m2": -0.4, "asymmetry": 0.83, "isotope": "11B", "quadrupole_coupling_size_MHz": 0.396, "highest_NQR_line_MHz": 0.22}, "Sb": {"Vzz_1e21_V_per_m2": 21.0, "asymmetry": 0.0, "Vzz_axis": "along c", "isotope": "121Sb", "quadrupole_coupling_size_MHz": 276, "highest_NQR_line_MHz": 82.9}}}, "ground_state": {"method": "r²SCAN", "program": "dft", "energy_above_hull_meV_per_atom": 0, "magnetic_order": "none"}, "notes_on_the_results": {"notes": ["By Löwdin's projections, Sb's p orbital along the axis of Vzz holds 0.95 electrons, and the two across it 1.23 each on average. These counts move charge from anions to cations, so they compare only between sites with like neighbours, and to about 0.03 electron. In our tests such counts followed large changes of a gradient, but not always those of about 10%.", "At Mg, Rh1, Rh2 and B, a coarser mesh of k-points may change the gradient by up to a quarter, or by 0.04 × 10²¹ V/m² where it is small.", "Where the asymmetry is near 1, Vzz's sign and axis say little."]}, "run_times": {"this_property": ["r²SCAN single point with electric field gradients, 2 runs (20 atoms): 11 s (324 k-points) and 18 s (700 k-points) on 16 vCPUs (AMD EPYC).", "r²SCAN single point (20 atoms, 324 k-points): 20 s on 16 vCPUs (AMD EPYC).", "Together these used 13 vCPU-minutes."]}}